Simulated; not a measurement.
{"film": "amorphous In–Ga–Zn oxide (In:Ga:Zn = 3:1:1)", "defect": "one H in an oxygen vacancy", "method": "Plane-wave PAW DFT in VASP 6.6.1, with the potentials In_d, Ga_d_GW, Zn, O and H, at 450 eV, in a periodic amorphous cell of about 72 metal atoms, made self-consistent at the one k-point (¼, ¼, ¼). Each run begins with a rough one in PBEsol, which in a charged cell gives a BRMIX warning, as it starts from neutral atoms. Every run is a single point at a structure that r²SCAN relaxed in our DFT code, in a cell that a learned potential had quenched. A defect's structure is a minimum from a search about one site. It needn't be the lowest there, nor its charge the stable one. The cell has one defect for about 100 O, and a uniform background cancels any charge. Its O are matched to the perfect film's by the least movement, which also names any vacant site, and a distance from the defect is from the nearest of that site and its H. r²SCAN and LAK are meta-GGAs, and HSE06 is a screened hybrid. A quadrupole coupling, as NMR sees it, is C_Q = eQV_zz/h, where V_zz is the largest principal value in size of the electric field gradient at the nucleus, with the atoms at rest and no spin. η is that tensor's asymmetry, from 0 to 1, and near 1 the sign of C_Q means little. Q is 2.85783 for ²H, −25.58 for ¹⁷O, 772 for ¹¹⁵In, 107 for ⁷¹Ga and 122 for ⁶⁷Zn, in mb (Pyykkö, Mol. Phys. 116, 1328, 2018), the last good to 8%. The cores are frozen, so their polarisation is left out. The atoms described are any H, any hydroxyl's O, the nearest metal to any H on metal and, where electrons are trapped, the nearby metal or pair of metals whose spheres gain most s electrons in r²SCAN. Beside an H, those must also match the metals that hold the electrons in our DFT code. If that leaves no O or no metal, the most changed one is added, which is that within 4 Å whose 1s level the defect moves most, up or down. In, Ga and Zn count as bonded to O within 2.65, 2.35 and 2.5 Å, and to H within 2.45, 2.2 and 2.25, and H to O within 1.3.", "film's_making": "The film is modelled by 8 cubic, periodic and stoichiometric cells of 168 atoms, with no surface and no hydrogen of their own. A learned potential cooled each from a melt, at 10 K/ps from 1,900 to 700 K, at no pressure. r²SCAN relaxed the cells to zero pressure, though a cube keeps a shear stress of about 1 GPa, and aged them: it put a vacancy (neutral, and +2) or a proton at each O, or a hydride beside each metal atom, relaxed, undid that and relaxed again, and kept any form that was over 0.04 eV lower with no O–O or metal–metal bond. A wider search can still find lower ones. A sputtered or ALD film isn't made so, and its structure may differ.", "known_errors": "Against PySCF's r²SCAN with all electrons in 11 small molecules, the gradients at In, Ga and Zn were on average 10 to 12% too small with the usual potentials, and 2 to 4% with semicore ones, which free the next s and p shells. With either they were about 4% too small at O, and 3% too large at H. In four cells of amorphous InGaZnO₄, semicore potentials raised In's by 10%, Ga's by 9% and Zn's by 4%. No value here is corrected for that. In five defects' cells with the usual potentials, a cutoff of 600 eV or four k-points moved an element's in r²SCAN by under 1% on average. No larger cell was tried, and no second code has repeated a film.", "lab_check": "Against seven measured couplings of Zn, Ga and O in crystalline oxides and hydroxides, r²SCAN's median miss was 20%, which misses our bar of 15%, LAK's 20% and HSE06's 18%. r²SCAN's were 20 to 26% too small at three Ga, 43% at the one Zn, and up to 17% too large at three O. With semicore potentials, which we tried afterwards, its median miss was 18%. We found none at In or H, or in a film.", "series": "Quadrupole couplings: single H atoms in oxygen vacancies in amorphous In–Ga–Zn oxide (In:Ga:Zn = 3:1:1)", "cell": {"name": "cell 3, site 71", "atoms_with_no_defect": "In42 Ga14 Zn14 O98", "side_Å": 13.0, "film's_density_g/cm³": 6.27}, "charge": "−1", "hydrogen_is": "H on metal", "metals_about_the_vacant_site_in_the_perfect_film": "In2GaZn", "atoms_within_4_Å_of_the_defect_or_described_below,_by_their_numbers_in_this_cell,_xyz_in_Å": "the vacant site: -0.13 2.09 -1.94; H 167: 0.00 0.00 0.00; In 30: 1.22 2.32 -1.51; Zn 60: -1.13 -0.14 -1.26; Ga 48: -0.49 2.27 -3.60; In 8: 1.31 -0.46 1.22; O 164: 2.18 0.65 -0.64; O 88: -1.99 -1.37 0.30; In 23: -1.37 3.41 -0.25; O 165: 0.29 -1.03 -2.27; O 137: 0.14 0.70 2.44; O 143: -2.19 1.43 -0.36; O 96: 0.58 3.05 0.44; O 108: -2.30 2.68 -3.53; O 97: 0.60 -2.52 1.04; O 150: -0.92 4.81 -1.79; Zn 62: 0.65 -2.56 -1.06; Ga 44: -2.67 0.23 1.07; O 158: -0.58 0.62 -4.54; O 112: 2.20 4.18 -1.99; O 102: 2.79 1.51 -3.19; O 87: 0.46 3.28 -4.90; In 5: 2.53 -0.56 -2.31; O 162: 2.88 0.93 1.93; In 7: -3.70 1.74 -2.13; In 38: 1.26 2.45 2.34; O 81: -2.94 -0.25 -2.28; In 32: 0.74 5.59 -2.79; O 127: -3.48 3.71 -1.31; In 14: -1.43 -3.35 1.04; O 109: 3.21 -1.65 1.52; O 107: 2.49 -2.61 -1.56; O 70: -2.72 1.10 2.66", "about_this_form": ["A wider search in r²SCAN has since found a lower form at this site and charge.", "Its H is bonded as at charge +1, and metals nearby trap the two further electrons. Except in Ga-rich films with no In, such forms nearly always lie over their site's form at +1 in HSE06, even with the Fermi level at the conduction edge."], "nuclei": [{"nucleus": "²H of atom 167", "is": "an H on metal", "neighbours_(and_how_many_O_each_metal_has)": "Zn at 1.70 Å (4 O), In at 1.85 Å (5 O); nearest O at 2.36 and 2.43 Å", "C_Q_MHz": {"r²SCAN": 0.08, "LAK": 0.083, "HSE06": 0.084}, "η": {"r²SCAN": 0.01, "LAK": 0.02, "HSE06": 0.02}}, {"nucleus": "¹⁷O of atom 137", "is": "the most changed O within 4 Å", "neighbours_(and_how_many_O_each_metal_has)": "In at 2.01 Å (5 O), In at 2.05 Å (5 O), In at 2.09 Å (5 O)", "from_the_defect_Å": 2.54, "in_the_perfect_film": "In at 2.04 Å (6 O), In at 2.06 Å (5 O), In at 2.16 Å (5 O)", "moved_from_there_Å": 0.31, "in_the_perfect_film_in_r²SCAN": {"C_Q_MHz": 2.96, "η": 0.83}, "C_Q_MHz": {"r²SCAN": 4.77, "LAK": 4.33, "HSE06": 5.07}, "η": {"r²SCAN": 0.59, "LAK": 0.59, "HSE06": 0.6}}, {"nucleus": "⁶⁷Zn of atom 60", "is": "the nearest metal to an H on metal", "neighbours": "O at 1.95, 2.08, 2.10 and 2.17 Å; H at 1.70 Å; nearest metal Ga at 2.82 Å", "from_the_defect_Å": 1.7, "in_the_perfect_film": "O at 1.92, 1.99, 2.09 and 2.11 Å; nearest metal Ga at 3.01 Å", "moved_from_there_Å": 0.45, "in_the_perfect_film_in_r²SCAN": {"C_Q_MHz": -30.4, "η": 0.87}, "C_Q_MHz": {"r²SCAN": 26.7, "LAK": 27.9, "HSE06": 27.7}, "η": {"r²SCAN": 0.33, "LAK": 0.31, "HSE06": 0.34}}, {"nucleus": "¹¹⁵In of atom 30", "is": "a metal with a share of the trapped electrons", "neighbours": "O at 2.12, 2.16, 2.18 and 2.44 Å; nearest metal Ga at 2.70 Å", "from_the_defect_Å": 1.44, "in_the_perfect_film": "O at 2.09, 2.10, 2.17, 2.20, 2.23 and 2.31 Å; nearest metal In at 3.14 Å", "moved_from_there_Å": 0.75, "s_electrons_gained_in_r²SCAN": 0.14, "in_the_perfect_film_in_r²SCAN": {"C_Q_MHz": 83, "η": 0.82}, "C_Q_MHz": {"r²SCAN": -212, "LAK": -225, "HSE06": -226}, "η": {"r²SCAN": 0.57, "LAK": 0.55, "HSE06": 0.56}}, {"nucleus": "⁷¹Ga of atom 48", "is": "a metal with a share of the trapped electrons", "neighbours": "O at 1.86, 1.90 and 1.91 Å; nearest metal In at 2.70 Å", "from_the_defect_Å": 1.71, "in_the_perfect_film": "O at 1.84, 1.84, 1.87 and 1.89 Å; nearest metal Zn at 3.08 Å", "moved_from_there_Å": 0.19, "s_electrons_gained_in_r²SCAN": 0.07, "in_the_perfect_film_in_r²SCAN": {"C_Q_MHz": 14.1, "η": 0.61}, "C_Q_MHz": {"r²SCAN": 13.0, "LAK": 14.0, "HSE06": 13.4}, "η": {"r²SCAN": 0.68, "LAK": 0.73, "HSE06": 0.7}}], "other_atoms_within_4_Å": {"columns": "the atom (and its neighbours), its distance from the defect in Å, C_Q in MHz in the perfect film in r²SCAN, the same here in r²SCAN, LAK and HSE06, and η here in r²SCAN", "rows": ["In 8 (5 O and 1 H, was 6 O) 1.85 287 187 185 196 0.32", "O 164 (In4) 2.36 -1.92 2.21 2.18 2.35 0.80", "O 88 (In2GaZn, was In2Ga) 2.43 -3.15 3.43 3.41 3.49 0.94", "In 23 (5 O, was 6 O) 2.48 99 -110 -107 -116 0.88", "O 165 (In2Zn2) 2.51 2.14 2.08 1.94 2.16 0.77", "O 143 (In2GaZn) 2.64 -2.64 -2.93 -2.83 -3.12 0.52", "O 96 (In3) 2.67 4.78 5.94 5.49 6.20 0.74", "O 108 (InGaZn) 2.76 4.42 4.19 3.96 4.31 0.71", "O 97 (In3Zn) 2.79 2.89 2.87 2.64 3.04 0.42", "O 150 (In3) 2.84 5.08 5.34 4.92 5.64 0.66", "Zn 62 (4 O) 2.84 -24.5 -25.9 -26.2 -26.7 0.87", "Ga 44 (4 O) 2.89 -17.5 -20.0 -20.0 -20.8 0.76", "O 158 (InGa2) 3.02 5.07 4.98 4.64 5.21 0.36", "O 112 (In3Zn) 3.13 2.24 2.53 2.37 2.60 0.81", "O 102 (In4) 3.23 5.68 4.96 4.54 5.30 0.33", "O 87 (In2Ga) 3.24 4.02 4.82 4.39 5.13 0.70", "In 5 (6 O) 3.47 -212 -261 -259 -274 0.58", "O 162 (In3Zn) 3.59 -2.99 2.67 2.60 -2.76 0.94", "In 7 (6 O) 3.59 -204 94 94 100 0.83", "In 38 (5 O) 3.61 -232 -255 -251 -266 0.63", "O 81 (In2GaZn) 3.67 -1.98 1.53 1.36 1.64 0.65", "In 32 (5 O) 3.71 219 178 177 187 0.44", "O 127 (In4) 3.78 2.75 2.24 2.05 2.40 0.35", "In 14 (6 O) 3.79 -142 -99 -98 -105 0.91", "O 109 (In2Zn2) 3.91 2.35 1.25 1.15 1.24 0.71", "O 107 (In2Zn2) 3.93 -2.39 -2.24 -2.09 -2.41 0.82", "O 70 (In2Ga) 3.96 4.42 5.20 4.82 5.43 0.66"]}, "run_times": ["r²SCAN ground state, with core levels and field gradients, in VASP, 2 runs (168 atoms): 531 to 735 s each on 16 vCPUs (AMD EPYC, Intel Xeon).", "LAK ground state, with core levels and field gradients, in VASP (168 atoms): 880 s on 16 vCPUs (AMD EPYC).", "HSE06 ground state, with core levels and field gradients, in VASP (168 atoms): 3,110 s on 16 vCPUs (AMD EPYC)."]}